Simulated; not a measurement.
{"property": "core-level binding energies and their shifts (XPS)", "surface": "bare AlN(10-10)", "species": "N2 (nitrogen), adsorbed whole. 1 of its N is bonded to 1 Al of the surface.", "structure_from": "r²SCAN+rVV10 in our DFT code relaxed it, after a search with a learned potential. It's the lowest structure found in which the adsorbate stays whole, and its reactions, which may lead lower, weren't searched for. In that functional it lies at -0.48 eV from the clean slab and the free adsorbate.", "series": ["Core levels after adsorption of light diatomic gases on bare AlN(10-10), changing the molecule", "Core levels after adsorption of N2 on the bare nonpolar faces of hexagonal semiconductors, changing the compound"], "slab": "The slab was cut from the bulk crystal, with 4 bilayers and a bare, relaxed back. The lowest 2 are held. Here its cell has 48 Al and 50 N in all, on 0.93 nm², which makes 1.08 of the added species per nm².", "definition": "A binding energy is the energy that takes one electron out of that atom's core shell, with the other electrons relaxed and the nuclei held, as in the main line of an X-ray photoelectron spectrum (XPS). It counts from the clean face's vacuum level, with the substrate's own lines held where they are on the clean face, as spectra are aligned in practice. A measured spectrum counts from the sample's Fermi level, and so lies several eV lower, so it's the distances between the lines here, the substrate's included, that compare with one. A shift is this line less the other, so that a positive one is a higher binding energy. Its initial-state part is the change in the depth of the shell's Kohn–Sham level without a hole, and its final-state part is the rest, which is negative where the hole is better screened. Satellites, multiplets and vibrations are left out.", "method": "Plane-wave PAW DFT in VASP 6.6.1, in r²SCAN, HSE06 and PBEsol, all on that one structure, with a cutoff of 450 eV, real-space projectors, Gaussian smearing of 0.05 eV, the Γ point, and the Coulomb kernel cut off across the vacuum. The PAW files are Al_GW and N_GW. Each energy is the difference of two self-consistent total energies, with and without the hole (ΔSCF). The hole is spherical and has no spin, and the rest of the core is frozen. The runs have no spin. The electron leaves the slab. Our own classical correction turns the thin slab, with a hole in every cell, into a thick solid with one hole. It treats the hole as a charge in a layered dielectric (after Komsa and Pasquarello, Phys. Rev. Lett. 110, 095505, 2013), whose permittivity is the slab's own answer to a field in r²SCAN. With a hole the bands' fillings are held, with few or no empty bands, so VASP's warnings of too few bands and of their order are expected. The energy is minimised until a step gains under 3 meV, or for at most 16 steps (twice, if those still gain over 30), in PBEsol from the ground state's orbitals, and then in each other functional from the last one's. That aims at the state which grows out of the ground state, though where the hole pulls an empty level down, electrons can drift into it. Charges are Bader's, from critic2, and count the hole's own. They're only a rough guide to a shift, since a hole makes its atom's basin swell, and the border between two atoms of one element moves easily. So a species' gain of Bader electrons overstates what the hole draws from the slab, most of all where its atom is bonded to the surface. A bond here is a distance within about 0.4 Å of the sum of two covalent radii.", "scale": "The calculation gives only differences, so each functional is made to match one measured line of each element, which no shift depends on: N 1s at 405.52 eV in NH3 gas (as given by Jana and Herbert, 2023); Al 2p3/2 at 72.7 eV from the Fermi level in aluminium (as given by Preobrajenski et al., 2021), with HSE06 made to match r²SCAN on AlCl3 gas instead. ", "known_errors": "Our lab check was on OH, water and small molecules on oxides, half of them on TiO₂. r²SCAN missed 14 measured shifts between two lines of one element in one sample by 0.30 eV on average, or 11% of their mean size (HSE06 by 0.31 eV and PBEsol by 0.29 eV), and by 1.1 at most, and had the right sign in 14 of the 14 of 0.2 eV or more. It missed 4 distances between lines of unlike elements by 0.34 eV on average, or 0.16% (HSE06 by 0.26 eV and PBEsol by 0.53 eV), and by 0.5 at most. That met our own marks. It had no case like this one, with such a species on this sort of substrate, so these values' errors may be larger. The scale of Al is set in a metallic crystal, and carries over to other materials less well. On such scales r²SCAN's binding energies of gases were off from measurements by -0.1 to +0.1 eV for Sn, -1.2 to -0.3 eV for Ti, -1.1 to -0.3 eV for Cr, +0.3 to +0.4 eV for Fe and +0.2 to +0.9 eV for Co (at most 0.3%), and no other element was tested. A distance between such a line and another element's has that error too, and shifts between like compounds should be surer. On the molecules by which we chose the PAW files, r²SCAN's shifts differed on average from those of all-electron PySCF, whose whole core relaxes, by 0.04 eV for N (1%; 8 molecules; 0.02 eV in the final-state part alone) and 0.15 eV for Al (6%; 6 molecules; 0.09 eV in the final-state part alone). In tests on a few insulators and semiconductors, a line moved by 0.03 eV on average and 0.16 at most with the holes twice as far apart, at the same coverage (21 holes, in PBEsol); by 0.03 eV on average and 0.10 at most with a thicker slab (9 holes, in PBEsol); by 0.01 eV on average and 0.08 at most with a finer k-mesh (15 holes, in PBEsol); by 0.03 eV on average and 0.13 at most with a cutoff of 600 eV and exact projectors (9 holes, in r²SCAN). Between our thin slabs of one compound, the distance of the substrate's own lines from each other varies by up to about 0.4 eV (0.7 in SrTiO₃). No shift of a surface species from a free molecule was checked against measurements, and such a one also has the error of the face's vacuum level. The lines are for this coverage, and include the field of the species in the other cells. In three PBEsol tests outside metals, a quarter of the coverage moved a line by 0.14 to 0.37 eV, or 14 to 27% of the species' change to the vacuum level. A line also depends on its structure: bonds 0.02 Å shorter moved one molecule's Hf 4f by 0.22 eV.", "substrate": {"about": "Its own lines are of a hole on one atom near the clean slab's middle, which is only 4 Å under its outermost atoms, moved by their initial-state shifts to the mean of that element's atoms there.", "binding_energy_eV": {"Al 2p3/2": {"r²SCAN": 77.53, "HSE06": 77.4, "PBEsol": 77.48}, "N 1s": {"r²SCAN": 401.11, "HSE06": 401.12, "PBEsol": 401.35}}, "electronic_permittivity_in_the_slab's_middle_in_r²SCAN": 4.4, "change_of_the_vacuum_level_from_the_clean_face's_in_r²SCAN_eV": -0.35}, "lines": [{"line": "N 1s", "atom": "N1", "which_is": "N in N2, bonded to N, and to Al of the surface", "atoms_like_it_with_itself": 1, "bond_lengths_ang": {"N": [1.09], "surface Al": [2.13]}, "height_over_the_clean_face's_outermost_heavy_atom_ang": 1.9, "binding_energy_eV": {"r²SCAN": null, "HSE06": null, "PBEsol": null}}, {"line": "N 1s", "atom": "N2", "which_is": "N in N2, bonded to N", "atoms_like_it_with_itself": 1, "bond_lengths_ang": {"N": [1.09]}, "height_over_the_clean_face's_outermost_heavy_atom_ang": 2.9, "binding_energy_eV": {"r²SCAN": null, "HSE06": null, "PBEsol": null}}, {"line": "Al 2p3/2", "atom": "Al3", "which_is": "surface Al bonded to 3 N, and to N of the species", "atoms_like_it_with_itself": 1, "bond_lengths_ang": {"N": [1.77, 1.85, 1.85], "species N": [2.13]}, "height_over_the_clean_face's_outermost_heavy_atom_ang": -0.1, "binding_energy_eV": {"r²SCAN": 78.39, "HSE06": 78.31, "PBEsol": 78.29}, "shifts": [{"from": "the substrate's own line", "eV": {"r²SCAN": 0.85, "HSE06": 0.91, "PBEsol": 0.81}, "initial-state_part_in_r²SCAN_eV": 0.61, "final-state_part_in_r²SCAN_eV": 0.24}], "in_r²SCAN": {"bader_charge_without_and_with_the_hole_e": [2.4, 2.68], "correction_for_the_hole's_images_already_included_eV": 3.23}}], "agreement_of_the_functionals": {"shifts_whose_sign_they_agree_on": 1, "shifts_whose_sign_they_disagree_on": 0, "their_mean_span": "0.10 eV, or 12% of the shifts' mean size"}, "clean_face's_top_atoms'_binding_energies_in_r²SCAN_eV": ["N bonded to 3 Al, 0.0 Å deep: 400.17", "Al bonded to 3 N, 0.2 Å deep: 78.31", "Al bonded to 4 N, 0.8 Å deep: 77.14", "N bonded to 4 Al, 0.8 Å deep: 401.69"], "structure": {"about": "In Å, with z along the outward normal. The atoms with lines are numbered, and the rest of the species and the slab's nearest atoms follow.", "cell_ang": [[10.556, 0.0, 0.0], [-4.685, 8.773, 0.0], [0.0, 0.0, 22.0]], "atoms": ["N1 0.00 0.00 0.00", "N2 0.13 -0.20 1.07", "Al3 -0.37 0.66 -1.99", "N -1.20 2.21 -1.87", "N -1.40 -0.71 -2.71", "N 1.33 0.75 -2.71", "Al -2.84 2.00 -2.63", "Al -0.12 3.46 -2.63", "Al -1.69 -0.16 -4.54", "Al 1.03 1.30 -4.54", "N 1.14 -2.17 -1.87", "Al 2.35 2.14 -2.09", "Al -0.51 -2.38 -2.64", "Al 2.23 -0.92 -2.64", "Al -3.12 -0.79 -2.09", "N -2.59 1.50 -4.51", "N 0.15 2.97 -4.51", "N -0.04 0.04 -5.41", "N -3.94 0.75 -1.87", "N 1.53 3.68 -1.87"]}, "run_times": ["the ground state of a slab in VASP, in PBEsol and then r²SCAN and then HSE06, with its answer to a field (98 atoms): 379 s on 16 vCPUs (AMD EPYC).", "a core hole of a slab in VASP, in PBEsol and then r²SCAN and then HSE06, 3 runs (98 atoms): 271 to 395 s each on 16 vCPUs (AMD EPYC, Intel Xeon)."]}